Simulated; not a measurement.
{"material": "amorphous SiO₂/largely crystalline HfO₂ with an oxide layer of 50% Cs and 50% Gd", "family": "dipole layers between amorphous silica and largely crystalline hafnia", "design": {"dopant": "Gd", "codopant": "Cs", "share": 50}, "added_cations_1e14_per_cm2": {"Cs": 3.63, "Gd": 3.63}, "method": "Learned potentials made this structure. NEP89 quenched the two films, and PET-MAD relaxed them, and then, with every mass set to 25 u, melted the middle of the stack at 5000 K, held it at 3200 K for 4.5 ps, cooled it to 1400 K in 9 ps and then to 100 K, and relaxed it. r²SCAN in VASP at 420 eV (PAW, Γ point, dipole correction) then relaxed it for up to 12 steps, towards 0.12 eV/Å. Atoms tagged 0 stayed where the potentials put them, and those tagged 2 moved as one body. A threshold shift is the vacuum step of a blank, which is the same stack with a layer of HfO₂, less this stack's. The learned potential is poor for open 4f shells, so it melted Y in place of Gd, and only the DFT relaxation tells the two apart. There Gd is trivalent, with its 4f electrons held in the core, so their levels are left out of the gap. Our DFT code has no PAW file of Eu, Gd or Yb with 4f in the core, so VASP calculated these cells. The undoped ones are our DFT code's.", "check_against_measurements": "This method missed its check: for six elements, differences between mean shifts were 0.32 V off, where 0.25 was allowed and predicting no change gives 0.44. That supports a large change's direction, and not its size. The other quantities are unchecked. No measured shift was compared for Cs. Measured with Gd alone, in other stacks: about −0.35 V from a cap of unknown dose, though +0.11 V without the gate's silicon overlayer (Caraveo-Frescas et al., Applied Physics Letters, 2012).", "limits": "There is no silicon channel, gate metal or fixed charge, and the layer was put at the interface by hand. The potentials have no explicit long-range electrostatics. PET-MAD's energies favour large dipoles more than r²SCAN's do, so it probably exaggerates differences between layers. The slab's free faces can set its gap. The melt's height is fixed by an assumed volume for each oxide, which the added thickness mostly repeats.", "note": "This is one small glass. Its step scatters from glass to glass by 0.6 to 1.2 V, depending on the layer, so only the mean of many is a prediction. A state's shares are of its weight inside VASP's PAW spheres, and another division would give other shares.", "zero_of_the_shifts": "The blank only adds HfO₂ to HfO₂, which should shift nothing, yet its vacuum step lies 0.26 ± 0.05 V from that of the stack with no layer, for an unknown cause. So the zero of these shifts is unsure by about that much, and those from the blank were mostly more negative than the measured ones.", "threshold_shift_of_all_cells_V": {"mean": -1.103, "standard_error": 0.09, "cells": 126, "mean_from_the_stack_with_no_layer": -0.842}, "r2SCAN": {"vacuum_step_hafnia_less_silica_eV": -0.709, "slab_gap_eV": 4.062, "highest_filled_state_shares": {"Si": 0.02, "O": 0.98, "Hf": 0.0, "Cs": 0.0, "Gd": 0.0}, "lowest_empty_state_shares": {"Si": 0.0, "O": 0.15, "Hf": 0.84, "Cs": 0.0, "Gd": 0.0}, "threshold_shift_V": -1.156, "largest_force_left_eV_per_angstrom": 0.214, "dopants": {"Cs": {"effective_coordination_number": 7.87, "oxygen_bond_angstrom": 3.236, "share_of_its_oxygens_on_Si": 0.76, "share_of_its_oxygens_on_Hf": 0.31}, "Gd": {"effective_coordination_number": 5.36, "oxygen_bond_angstrom": 2.265, "share_of_its_oxygens_on_Si": 0.63, "share_of_its_oxygens_on_Hf": 0.47}}, "Si_O_Si_bridges": 41, "oxygens_on_one_Si": 13, "O_O_bonds": 0}, "structure_from_the_learned_potentials": {"cell_angstrom": [10.5, 10.5, 30.0], "elements": "Si O O O O Si O Si O O O O O O O O Si O O O O Si Si O Si Si Si Si O O O O O O O O O Si O O O Si Si O O O Si O Si Si Si Si O O Si O O O O O O O Si Si O O Si Si O Si O O O O O O O Hf O O O O O O Hf Hf Hf Hf Hf Hf Hf O O Hf Hf Hf Hf Hf Hf Hf Hf Hf Hf O O O O O Hf O O O Hf O O Hf O O O O O O O O O O O O O Hf O O Hf O O O O O Hf O O O O O Cs O O O Cs Gd Gd O Cs O Gd Cs O Gd O O", "tags": "0000011001100101111111111000100010000001101111100111010010010100111111102211121211121211122221211111122122122111212211122212221222112222111221121111111111111111", "positions_angstrom": [[9.438, 1.567, 7.481], [3.667, 6.087, 7.641], [10.252, 8.343, 5.861], [7.912, 2.169, 7.634], [0.241, 3.894, 8.762], [1.761, 5.88, 14.91], [3.181, 6.707, 15.223], [0.986, 3.529, 7.389], [6.335, 0.138, 7.396], [7.252, 5.379, 11.036], [6.066, 7.437, 12.237], [3.45, 8.221, 9.164], [4.907, 9.695, 5.504], [0.577, 2.028, 14.088], [9.073, 8.654, 8.36], [1.602, 5.369, 13.274], [0.571, 5.831, 12.065], [6.504, 1.493, 11.95], [1.287, 5.627, 10.583], [5.653, 6.802, 14.619], [0.523, 1.209, 11.559], [6.648, 6.874, 10.814], [5.441, 1.438, 15.58], [0.601, 6.888, 15.273], [10.457, 5.238, 9.637], [6.342, 1.71, 7.751], [2.511, 9.424, 8.574], [1.383, 8.343, 6.064], [5.534, 2.204, 17.053], [2.467, 2.821, 7.511], [5.47, 8.047, 7.444], [5.261, 2.635, 6.935], [7.825, 3.562, 12.983], [9.355, 0.16, 6.701], [1.267, 4.969, 6.715], [10.402, 2.577, 6.625], [9.43, 6.233, 9.101], [3.481, 10.419, 5.916], [10.253, 1.352, 8.875], [1.842, 10.347, 9.721], [5.453, 6.696, 9.692], [2.72, 5.62, 6.394], [4.699, 6.573, 15.884], [8.138, 2.883, 10.524], [5.973, 1.892, 9.34], [8.161, 6.473, 13.64], [10.445, 0.898, 13.14], [7.583, 8.795, 6.116], [6.082, 9.27, 6.58], [7.136, 1.569, 10.436], [6.856, 7.39, 13.716], [8.588, 9.203, 9.8], [2.229, 6.995, 5.63], [8.81, 1.091, 13.07], [9.071, 9.065, 6.772], [2.196, 9.582, 5.345], [0.255, 9.917, 13.666], [1.453, 8.596, 7.67], [3.56, 4.339, 5.728], [7.684, 8.051, 10.432], [3.37, 10.364, 7.556], [9.982, 9.617, 10.513], [4.518, 7.212, 8.453], [3.714, 2.834, 6.414], [6.759, 1.847, 14.641], [9.816, 4.711, 11.474], [7.469, 1.959, 13.215], [8.221, 4.192, 11.529], [7.772, 0.148, 9.94], [0.348, 0.437, 10.135], [7.404, 8.748, 14.454], [3.457, 1.497, 5.485], [0.213, 9.722, 22.628], [3.717, 1.949, 22.836], [1.94, 8.568, 21.052], [8.855, 0.569, 20.565], [5.547, 0.544, 20.711], [7.216, 0.476, 24.217], [3.767, 3.365, 18.932], [7.212, 9.722, 22.63], [1.796, 4.5, 15.745], [5.41, 3.275, 20.961], [3.543, 8.636, 19.05], [5.464, 6.883, 24.648], [7.218, 4.478, 20.566], [3.715, 0.475, 24.215], [9.031, 2.014, 18.994], [7.212, 9.838, 20.414], [1.926, 7.281, 19.504], [1.964, 8.314, 23.112], [8.965, 3.067, 23.132], [8.963, 4.441, 24.602], [1.966, 1.626, 24.652], [9.206, 7.495, 18.892], [5.465, 8.313, 23.112], [0.178, 10.014, 20.514], [1.962, 2.002, 19.27], [5.524, 1.908, 19.14], [5.174, 7.392, 19.165], [3.705, 4.658, 20.474], [3.708, 10.019, 20.547], [7.214, 5.733, 24.227], [3.714, 5.733, 24.226], [5.377, 8.513, 20.923], [8.964, 6.882, 24.648], [5.463, 9.687, 24.579], [0.322, 6.162, 18.895], [1.962, 4.441, 24.601], [5.466, 3.065, 23.133], [5.2, 7.665, 17.029], [9.015, 3.366, 20.995], [1.987, 3.328, 20.909], [0.214, 5.732, 24.225], [8.658, 5.773, 20.004], [3.712, 4.473, 22.647], [0.215, 0.476, 24.216], [7.077, 0.452, 18.636], [8.996, 8.538, 20.83], [1.992, 2.08, 17.214], [0.213, 4.474, 22.646], [5.464, 4.441, 24.601], [7.215, 4.475, 22.646], [1.962, 0.58, 20.807], [0.215, 1.951, 22.837], [8.967, 9.686, 24.58], [1.963, 6.882, 24.646], [3.718, 0.851, 18.988], [3.715, 7.197, 22.831], [0.213, 7.196, 22.829], [8.965, 8.312, 23.113], [7.233, 3.179, 19.051], [9.093, 2.12, 17.049], [1.966, 3.065, 23.132], [8.965, 1.625, 24.654], [7.214, 7.196, 22.83], [7.216, 1.951, 22.838], [0.274, 0.848, 18.972], [0.187, 3.38, 18.961], [0.133, 4.716, 20.431], [5.467, 1.626, 24.655], [1.966, 9.688, 24.581], [5.632, 5.755, 20.276], [1.912, 5.81, 20.876], [3.71, 9.721, 22.628], [2.451, 9.751, 16.375], [7.08, 8.265, 18.966], [4.133, 2.128, 14.938], [0.066, 7.275, 12.377], [2.98, 8.484, 12.362], [0.373, 2.762, 16.089], [3.64, 3.452, 16.647], [4.934, 5.139, 16.498], [3.222, 2.754, 12.252], [5.413, 10.366, 15.815], [9.645, 8.058, 14.22], [7.724, 4.633, 16.069], [0.388, 8.677, 18.978], [6.96, 9.171, 16.742], [3.526, 6.111, 18.961], [8.797, 7.925, 17.005]]}, "structure_after_r2SCAN": {"cell_angstrom": [10.5, 10.5, 30.0], "elements": "Si O O O O Si O Si O O O O O O O O Si O O O O Si Si O Si Si Si Si O O O O O O O O O Si O O O Si Si O O O Si O Si Si Si Si O O Si O O O O O O O Si Si O O Si Si O Si O O O O O O O Hf O O O O O O Hf Hf Hf Hf Hf Hf Hf O O Hf Hf Hf Hf Hf Hf Hf Hf Hf Hf O O O O O Hf O O O Hf O O Hf O O O O O O O O O O O O O Hf O O Hf O O O O O Hf O O O O O Cs O O O Cs Gd Gd O Cs O Gd Cs O Gd O O", "tags": "0000011001100101111111111000100010000001101111100111010010010100111111102211121211121211122221211111122122122111212211122212221222112222111221121111111111111111", "positions_angstrom": [[9.438, 1.567, 7.481], [3.667, 6.087, 7.641], [10.252, 8.343, 5.861], [7.912, 2.169, 7.634], [0.241, 3.894, 8.762], [1.456, 5.704, 14.869], [2.976, 6.367, 14.936], [0.986, 3.529, 7.389], [6.335, 0.138, 7.396], [7.183, 5.211, 10.916], [5.922, 7.21, 12.112], [3.45, 8.221, 9.164], [4.907, 9.695, 5.504], [0.263, 2.021, 13.995], [9.073, 8.654, 8.36], [1.27, 5.161, 13.286], [0.367, 5.749, 12.067], [6.33, 1.374, 11.86], [1.196, 5.597, 10.632], [5.518, 6.351, 14.434], [0.41, 1.15, 11.546], [6.626, 6.729, 10.73], [5.071, 1.183, 15.204], [0.445, 6.845, 15.284], [10.42, 5.213, 9.638], [6.342, 1.71, 7.751], [2.511, 9.424, 8.574], [1.383, 8.343, 6.064], [5.028, 1.781, 16.745], [2.467, 2.821, 7.511], [5.47, 8.047, 7.444], [5.261, 2.635, 6.935], [7.701, 3.401, 12.923], [9.355, 0.16, 6.701], [1.267, 4.969, 6.715], [10.402, 2.577, 6.625], [9.43, 6.233, 9.101], [3.481, 10.419, 5.916], [10.253, 1.352, 8.875], [1.809, 10.332, 9.714], [5.454, 6.59, 9.602], [2.72, 5.62, 6.394], [4.45, 6.234, 15.631], [8.098, 2.723, 10.499], [5.921, 1.842, 9.315], [8.035, 6.262, 13.526], [10.262, 0.807, 13.089], [7.583, 8.795, 6.116], [6.082, 9.27, 6.58], [7.061, 1.445, 10.404], [6.678, 7.106, 13.582], [8.551, 9.109, 9.809], [2.229, 6.995, 5.63], [8.611, 0.893, 12.955], [9.071, 9.065, 6.772], [2.196, 9.582, 5.345], [0.101, 9.839, 13.628], [1.453, 8.596, 7.67], [3.56, 4.339, 5.728], [7.667, 7.932, 10.432], [3.37, 10.364, 7.556], [9.944, 9.562, 10.499], [4.518, 7.212, 8.453], [3.714, 2.834, 6.414], [6.509, 1.672, 14.504], [9.703, 4.611, 11.415], [7.296, 1.797, 13.126], [8.132, 4.044, 11.482], [7.692, 0.028, 9.924], [0.297, 0.39, 10.122], [7.096, 8.521, 14.259], [3.457, 1.497, 5.485], [-0.308, 9.248, 22.182], [3.197, 1.474, 22.39], [1.433, 8.1, 20.618], [8.361, 0.085, 20.192], [5.04, 0.077, 20.301], [6.696, 0.002, 23.771], [3.289, 2.928, 18.58], [6.691, 9.247, 22.184], [1.364, 4.372, 15.763], [4.911, 2.826, 20.551], [3.044, 8.188, 18.635], [4.943, 6.408, 24.202], [6.709, 4.048, 20.147], [3.195, -0.0, 23.77], [8.461, 1.519, 18.636], [6.713, 9.386, 20.043], [1.412, 6.835, 19.064], [1.444, 7.839, 22.667], [8.444, 2.592, 22.686], [8.442, 3.966, 24.156], [1.445, 1.152, 24.206], [8.707, 7.08, 18.524], [4.944, 7.838, 22.666], [-0.306, 9.565, 20.108], [1.472, 1.549, 18.896], [4.999, 1.5, 18.804], [4.682, 6.958, 18.769], [3.194, 4.246, 20.068], [3.2, 9.553, 20.128], [6.693, 5.258, 23.781], [3.193, 5.259, 23.781], [4.856, 8.051, 20.507], [8.443, 6.407, 24.202], [4.942, 9.213, 24.134], [-0.208, 5.732, 18.498], [1.442, 3.966, 24.155], [4.945, 2.59, 22.687], [4.814, 7.419, 16.702], [8.504, 2.913, 20.555], [1.444, 2.884, 20.48], [-0.307, 5.258, 23.78], [8.125, 5.315, 19.543], [3.192, 3.998, 22.202], [-0.305, 0.002, 23.77], [6.633, 0.072, 18.294], [8.503, 8.07, 20.431], [1.564, 1.722, 16.867], [-0.307, 4.0, 22.2], [4.943, 3.966, 24.155], [6.694, 4.0, 22.2], [1.47, 0.113, 20.399], [-0.306, 1.477, 22.391], [8.447, 9.211, 24.135], [1.442, 6.408, 24.2], [3.22, 0.418, 18.61], [3.194, 6.722, 22.385], [-0.307, 6.721, 22.383], [8.444, 7.837, 22.667], [6.716, 2.747, 18.656], [8.574, 1.593, 16.711], [1.446, 2.59, 22.687], [8.445, 1.15, 24.208], [6.693, 6.721, 22.384], [6.696, 1.476, 22.392], [-0.232, 0.449, 18.621], [-0.345, 2.969, 18.488], [-0.384, 4.258, 19.989], [4.947, 1.151, 24.209], [1.445, 9.213, 24.135], [5.122, 5.301, 19.856], [1.391, 5.351, 20.423], [3.189, 9.247, 22.182], [2.129, 9.474, 16.031], [6.604, 7.853, 18.618], [3.858, 1.983, 14.5], [-0.118, 7.194, 12.394], [2.84, 8.448, 12.348], [-0.142, 2.602, 16.033], [3.219, 3.163, 16.307], [4.645, 4.848, 16.382], [3.009, 2.849, 11.864], [5.006, 10.094, 15.277], [9.41, 7.976, 14.248], [7.381, 4.349, 15.904], [-0.116, 8.249, 18.582], [6.526, 8.964, 16.466], [3.032, 5.687, 18.569], [8.358, 7.607, 16.65]]}, "run_times": ["melt and quench of 2 cells with the learned potential PET-MAD, 64 runs (160 atoms): 2,176 to 5,678 s each on 4 vCPUs (AMD EPYC, Intel Xeon).", "r²SCAN relaxation in VASP, 126 runs (160 atoms): 1,190 to 7,216 s each on 16 vCPUs (AMD EPYC, Intel Xeon).", "HSE06 single point in VASP, 4 runs (160 atoms): 1,273 to 1,780 s each on 16 vCPUs (AMD EPYC, Intel Xeon)."]}